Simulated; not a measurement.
{"formula": "Sr2MgSnO5", "space_group": "Cmc2_1", "property": "Pockels effect", "method": {"name": "r²SCAN perturbation theory for χ⁽²⁾, the Raman tensors, the Born charges and the vibrations at Γ, in a clamped cell at 0 K and at low optical frequency", "program": "The DFT code, with our own scripts for combining those by Veithen, Gonze and Ghosez's formula", "known_error": "In our tests on ten bulk crystals with gaps over 1.5 eV in r²SCAN, a main entry was typically 16% from the measured one and 0.6 to 1.3 times it, but three or four times off against films of AlN and GaN, and other entries were rougher."}, "notes": ["r is in Voigt's notation, with x, y and z along a, b and c. Symmetry gives the entries that aren't listed, and all change sign in the inverted crystal.", "Each largest value is over all polarisations of the light and directions of the field. The field's sense, which isn't given, is the one that makes r positive, and its parts' signs follow that.", "A field E changes the refractive index n by −n³rE/2.", "Where a cation has a lone pair, as Pb, Bi and Sn can, r²SCAN can greatly overstate the polar distortion, as it did in PbTiO₃ and Sn₂P₂S₆.", "The values leave out spin–orbit coupling.", "The remaining notes are on the crystal's structure and ground state.", "The gap in r²SCAN is typically 20 to 30% too narrow, by our tests."], "structure": {"cell": {"a": 3.326, "b": 13.493, "c": 11.055}, "sites": [["Sr", "4a", 0, 0.0913, 0], ["Sr", "4a", 0, 0.1382, 0.3762], ["Mg", "4a", 0, 0.4681, 0.2242], ["Sn", "4a", 0, 0.2161, 0.6567], ["O", "4a", 0, 0.064, 0.6375], ["O", "4a", 0, 0.2747, 0.0297], ["O", "4a", 0, 0.3069, 0.2744], ["O", "4a", 0, 0.3667, 0.6795], ["O", "4a", 0, 0.4945, 0.8922]], "relaxed_in": "r²SCAN", "starting_structure": "a calculated one from the Alexandria database"}, "values": {"largest_r_pm_per_V": 2.41, "largest_n3r_pm_per_V": 15.1, "largest_n3r_over_the_permittivity_along_the_field_pm_per_V": 1.25, "of_the_largest_r": {"light_polarised": "along c", "field": "along c", "electrons_part_pm_per_V": 0.07, "ions_part_pm_per_V": 2.34, "clamped_permittivity_along_the_field": 12.1, "vibrations_that_give_most": [{"frequency_cm-1": 61, "part_pm_per_V": 1.0, "kinetic_energy": "64% on Sr, 19% on Mg and 12% on Sn"}, {"frequency_cm-1": 263, "part_pm_per_V": 0.45, "kinetic_energy": "79% on O and 11% on Mg"}, {"frequency_cm-1": 91, "part_pm_per_V": 0.31, "kinetic_energy": "49% on Sn, 24% on O and 22% on Sr"}]}, "r_pm_per_V": {"r33": 2.41, "r13": 1.3, "r42": -0.86, "r51": 0.3, "r23": 0.08}, "electrons_parts_pm_per_V": {"r33": 0.07, "r13": 0.27, "r42": -0.7, "r51": 0.3, "r23": -0.64}, "ions_parts_pm_per_V": {"r33": 2.34, "r13": 1.03, "r42": -0.16, "r51": 0.0, "r23": 0.72}, "refractive_indices_for_light_polarised": {"along a": 1.947, "along b": 1.919, "along c": 1.844}}, "ground_state": {"method": "r²SCAN", "program": "dft", "energy_above_hull_meV_per_atom": 108, "magnetic_order": "none"}, "notes_on_the_results": {"notes": ["The electrons' response keeps r²SCAN's own gap, which is about 2.8 eV on its k-mesh, though a mesh can miss the band edges. The cell is clamped, as above its acoustic resonances, so the part that a piezoelectric strain adds is left out.", "The product n³r is largest for about the same light and field as r.", "The ratio of n³r to the clamped permittivity along the field is largest for about the same light and field as r."]}, "run_times": {"this_property": ["r²SCAN DFPT Raman tensors and χ⁽²⁾ with their ground state (18 atoms, 98 k-points, further k-points of its own for the field's response): 2.4 min on 16 vCPUs (Intel Xeon).", "r²SCAN DFPT Γ-point phonons, permittivity and Born charges with their ground state (18 atoms, 80 k-points, further k-points of its own for the field's response): 90 s on 16 vCPUs (Intel Xeon).", "Together these used 63 vCPU-minutes."]}}